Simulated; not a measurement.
{"material": "LaSc₀.₅Lu₀.₅O₃/LaScO₃ on LaSc₀.₅Lu₀.₅O₃(001)", "family": "junctions of perovskite oxides", "design": {"substrate": "LaSc0.5Lu0.5O3", "face": "001", "first": "LaSc0.5Lu0.5O3", "second": "LaScO3"}, "junction": "LaSc₀.₅Lu₀.₅O₃/LaScO₃ on LaSc₀.₅Lu₀.₅O₃(001)", "structure": "perovskite", "substrate": "LaSc₀.₅Lu₀.₅O₃", "face": "(001)", "method": {"program": "dft", "version": "0.2.0 for most permittivities and relaxations of superlattices for the spin–orbit shift of a valence edge with Lu 4f", "settings": "PAW at 520 eV. Each layer is relaxed in r²SCAN as a strained bulk crystal. Its band edges are those of a dielectric-dependent hybrid, which is PBE0 with its share of exact exchange set once to the inverse of the layer's electronic permittivity in r²SCAN. r²SCAN adds the shifts from a finer k-mesh and from spin–orbit coupling. The potentials at the atoms of an r²SCAN superlattice line up the two layers, whose middles are held while the interfaces relax, and the barriers are the mean of its two interfaces'. Its mesh is 2×2×2 wherever r²SCAN's shifts on that are within 0.02 eV of those on the hybrids' usual mesh."}, "check_against_measurements": {"summary": "The barrier for holes was compared with five measured junctions (Schafranek et al., 2011; Treske et al., 2015; Baniecki et al., 2017; Kim et al., 2019; Hoffmann et al., 2026), which are too few for a verdict. Two of the five are photoemission values that their authors think 0.3 and 0.4 eV too small, and two more junctions were left out since laboratories disagree. Its mean error was 0.58 eV in a value, more than the measured values' mean size of 0.34 eV, and 0.43 eV in a change between two junctions, which beats predicting no change (0.73 eV) only through one of the five. Two barriers calculated as 1.1 eV were measured as 0.16 and 0.30 eV, and one calculated as −0.54 eV as 0.15 eV. HSE06, which hadn't been chosen beforehand, did better on the same five, with 0.37 eV in a value and 0.16 eV in a change. The barrier for electrons did worse than predicting no change, with a mean error of 1.2 eV on six junctions, whose values were derived from valence offsets and gaps, or from tunnelling fits that their authors call underestimates (Kim et al., 2017 and 2019; Cho et al., 2021). Alloys and the gaps are unchecked.", "properties": {"barrier for holes": {"bar": "missed, with too few cases, an error in a change of 0.43 eV, against a bar of 0.35 and 0.73 for predicting no change, and an error in a value of 0.58 eV, against a bar of 0.17", "least_change_taken_as_resolved": "0.75 eV"}}, "failed": {"barrier for electrons": "an error in a change of 0.83 eV, against a bar of 0.13 and 0.27 for predicting no change"}}, "warnings": "An alloy is one small ordered cell, the interfaces are undoped, and the atoms don't vibrate. Whether a layer could be grown, or would relax its strain, separate or take another structure, is untested. Each bulk layer keeps a centre of inversion, so a ferroelectric is calculated unpolarised. The superlattice's free planes can polarise. In five junctions with a titanate, barring their moves in the plane changed the r²SCAN line-up by up to 0.05 eV. Relaxed in the DFT code's r²SCAN, eleven alloys' lattice constants lay from 0.1% below to 0.8% above the interpolated ones, so an alloy's strains can be out by that much. Two B cations in equal amounts are in rock-salt order, whose gap may be far from a random alloy's. The layers share an AO plane at one interface and a BO₂ plane at the other, and the barriers are the mean of the two. Those planes leave no charge even where the cations' valences differ, so any electron gas is left out.", "definitions": "The barrier for electrons is the second layer's conduction edge less the first's, and that for holes is the first's valence edge less the second's. Of the four methods, the last is the result. The substrate only sets the lattice in the plane. Strain is positive under tension, against a lattice that in an alloy is interpolated linearly between calculated ones.", "barriers_from_the_first_layer_into_the_second_eV": {"r²SCAN": {"electrons": -0.348, "holes": 0.238}, "HSE06": {"electrons": -0.377, "holes": 0.048}, "dielectric-dependent hybrid": {"electrons": -0.409, "holes": 0.024}, "that hybrid with spin–orbit coupling": {"electrons": -0.41, "holes": 0.035}}, "calculated_alignment": "between straddling and staggered, as one barrier is under 0.1 eV", "layers": [{"material": "LaSc₀.₅Lu₀.₅O₃", "is_an_ordered_model_of_an_alloy": true, "strains_along_the_cell_vectors_in_the_plane_percent": [0.0, 0.0], "principal_strains_in_the_plane_percent": [0.0, 0.0], "strain_along_the_growth_percent": -0.0, "mean_bonds_A": {"Sc–O": 2.116, "Lu–O": 2.2}, "warning": "The check against measurements took every spin–orbit shift from r²SCAN, so it doesn't test this layer's valence edge's, which is the hybrid's own.", "spin_orbit_shift_of_the_valence_edge": {"method": "the dielectric-dependent hybrid, in the DFT code's", "k_mesh": [2, 2, 2], "eV": 0.027}, "mean_B_O_B_angles_degrees": {"in the plane": 146.0, "across the plane": 143.4}, "electronic_permittivity_r2scan": 4.5, "share_of_exact_exchange": 0.222, "orbitals_of_the_edges_r2scan": {"valence": {"O 2p": 0.768, "Lu 4f": 0.19, "La 5p": 0.007, "La 5d": 0.023, "La 4f": 0.007}, "conduction": {"O 2p": 0.021, "Sc 3d": 0.348, "Lu 5d": 0.16, "La 5d": 0.108, "La 4f": 0.362}}, "gap_eV": {"r²SCAN": 4.464, "HSE06": 6.014, "dielectric-dependent hybrid": 6.468, "that hybrid with spin–orbit coupling": 6.449}, "structure_before_relaxing_A": {"symbols": ["O", "O", "O", "O", "O", "O", "O", "O", "O", "O", "O", "O", "Sc", "Lu", "Lu", "Sc", "La", "La", "La", "La"], "cell": [[5.824, 0.0, 0.0], [0.0, 5.824, 0.0], [0.0, 0.0, 8.236]], "positions": [[1.3104, 1.6016, -0.205909], [4.2224, 1.3104, 0.205909], [1.6016, 4.5136, -0.205909], [4.5136, 4.2224, 0.205909], [0.291187, 0.0, 2.059], [2.620813, 2.912, 2.059], [1.3104, 1.6016, 4.323909], [4.2224, 1.3104, 3.912091], [1.6016, 4.5136, 4.323909], [4.5136, 4.2224, 3.912091], [-0.291187, 0.0, 6.177], [3.203187, 2.912, 6.177], [0.0, 0.0, 0.0], [2.912, 2.912, 0.0], [0.0, 0.0, 4.118], [2.912, 2.912, 4.118], [2.912, 0.0, 2.059], [0.0, 2.912, 2.059], [2.912, 0.0, 6.177], [0.0, 2.912, 6.177]]}, "structure_after_relaxing_A": {"symbols": ["O", "O", "O", "O", "O", "O", "O", "O", "O", "O", "O", "O", "Sc", "Lu", "Lu", "Sc", "La", "La", "La", "La"], "cell": [[5.824, 0.0, 0.0], [0.0, 5.824, 0.0], [0.034678, 0.0, 8.235661]], "positions": [[1.169567, 1.719596, 7.754075], [4.124486, 1.142968, 0.481512], [1.734192, 4.681032, 7.754149], [4.689111, 4.104404, 0.481586], [0.647628, 0.231337, 2.014045], [2.281711, 3.143337, 2.103786], [1.229825, 1.769032, 4.599342], [4.064228, 1.192404, 3.636244], [1.79445, 4.631596, 4.599417], [4.628853, 4.054968, 3.636319], [5.21105, -0.231337, 6.221616], [3.576967, 2.680663, 6.131875], [-0.0, -0.0, 0.0], [2.912, 2.912, 0.0], [0.017339, -0.0, 4.117831], [2.929339, 2.912, 4.117831], [2.986774, -0.250823, 2.065491], [-0.057435, 2.661177, 2.05234], [2.871904, 0.250823, 6.17017], [0.092113, 3.162823, 6.183322]]}}, {"material": "LaScO₃", "is_an_ordered_model_of_an_alloy": false, "strains_along_the_cell_vectors_in_the_plane_percent": [1.59, 1.59], "principal_strains_in_the_plane_percent": [1.59, 1.59], "strain_along_the_growth_percent": -1.34, "mean_bonds_A": {"Sc–O": 2.12}, "mean_B_O_B_angles_degrees": {"in the plane": 149.7, "across the plane": 145.5}, "electronic_permittivity_r2scan": 4.63, "share_of_exact_exchange": 0.216, "orbitals_of_the_edges_r2scan": {"valence": {"O 2p": 0.976, "La 5p": 0.006, "La 5d": 0.01}, "conduction": {"O 2p": 0.02, "Sc 3d": 0.629, "La 5d": 0.094, "La 4f": 0.256}}, "gap_eV": {"r²SCAN": 4.355, "HSE06": 5.686, "dielectric-dependent hybrid": 6.083, "that hybrid with spin–orbit coupling": 6.073}, "structure_before_relaxing_A": {"symbols": ["O", "O", "O", "O", "O", "O", "O", "O", "O", "O", "O", "O", "Sc", "Sc", "Sc", "Sc", "La", "La", "La", "La"], "cell": [[5.824, 0.0, 0.0], [0.0, 5.824, 0.0], [0.0, 0.0, 8.030758]], "positions": [[1.3104, 1.6016, -0.200786], [4.2224, 1.3104, 0.200786], [1.6016, 4.5136, -0.200786], [4.5136, 4.2224, 0.200786], [0.291175, 0.0, 2.007689], [2.620825, 2.912, 2.007689], [1.3104, 1.6016, 4.216165], [4.2224, 1.3104, 3.814593], [1.6016, 4.5136, 4.216165], [4.5136, 4.2224, 3.814593], [-0.291175, 0.0, 6.023068], [3.203175, 2.912, 6.023068], [0.0, 0.0, 0.0], [2.912, 2.912, 0.0], [0.0, 0.0, 4.015379], [2.912, 2.912, 4.015379], [2.912, 0.0, 2.007689], [0.0, 2.912, 2.007689], [2.912, 0.0, 6.023068], [0.0, 2.912, 6.023068]]}, "structure_after_relaxing_A": {"symbols": ["O", "O", "O", "O", "O", "O", "O", "O", "O", "O", "O", "O", "Sc", "Sc", "Sc", "Sc", "La", "La", "La", "La"], "cell": [[5.824, 0.0, 0.0], [0.0, 5.824, 0.0], [0.0, 0.0, 7.998484]], "positions": [[1.200433, 1.722099, 7.580557], [4.112433, 1.189901, 0.417927], [1.711567, 4.634099, 7.580557], [4.623567, 4.101901, 0.417927], [0.587566, 0.198263, 1.999621], [2.324434, 3.110263, 1.999621], [1.200433, 1.722099, 4.417169], [4.112433, 1.189901, 3.581315], [1.711567, 4.634099, 4.417169], [4.623567, 4.101901, 3.581315], [5.236434, -0.198263, 5.998863], [3.499566, 2.713737, 5.998863], [0.0, -0.0, 0.0], [2.912, 2.912, 0.0], [0.0, 0.0, 3.999242], [2.912, 2.912, 3.999242], [2.960247, -0.244247, 1.999621], [-0.048247, 2.667753, 1.999621], [2.863753, 0.244247, 5.998863], [0.048247, 3.156247, 5.998863]]}}], "superlattice": {"thicknesses_A": {"LaSc₀.₅Lu₀.₅O₃": 22.6, "LaScO₃": 26.0}, "atoms_held": [1, 3, 6, 8, 11, 14, 17, 20, 23, 26, 29, 31, 34, 36, 39, 42, 45, 48, 51, 53, 56, 59, 63, 66, 70, 73, 76, 79, 82, 85, 89, 92, 95, 98, 102, 105, 108, 111, 115, 118], "structure_before_relaxing_A": {"symbols": ["O", "O", "O", "O", "O", "O", "O", "O", "O", "O", "O", "O", "O", "O", "O", "O", "O", "O", "O", "O", "O", "O", "O", "O", "O", "O", "O", "O", "O", "O", "O", "O", "O", "Sc", "Sc", "Sc", "Lu", "Lu", "Lu", "Lu", "Lu", "Sc", "Sc", "Sc", "La", "La", "La", "La", "La", "La", "La", "La", "La", "La", "La", "O", "O", "O", "O", "O", "O", "O", "O", "O", "O", "O", "O", "O", "O", "O", "O", "O", "O", "O", "O", "O", "O", "O", "O", "O", "O", "O", "O", "O", "O", "O", "O", "O", "O", "O", "O", "O", "O", "O", "Sc", "Sc", "Sc", "Sc", "Sc", "Sc", "Sc", "Sc", "Sc", "Sc", "Sc", "Sc", "Sc", "La", "La", "La", "La", "La", "La", "La", "La", "La", "La", "La", "La", "La"], "cell": [[5.824, 0.0, 0.0], [0.0, 5.824, 0.0], [0.095364, 0.0, 48.643141]], "positions": [[1.230254, 1.719596, 48.161555], [1.169567, 1.719596, 7.754075], [1.204245, 1.719596, 15.989736], [4.159164, 1.142968, 8.717173], [4.193842, 1.142968, 16.952834], [1.794879, 4.681032, 48.161629], [1.734192, 4.681032, 7.754149], [1.76887, 4.681032, 15.98981], [4.723789, 4.104404, 8.717247], [4.758467, 4.104404, 16.952908], [0.647628, 0.231337, 2.014045], [0.682306, 0.231337, 10.249706], [0.716984, 0.231337, 18.485367], [2.281711, 3.143337, 2.103786], [2.316389, 3.143337, 10.339447], [2.351067, 3.143337, 18.575108], [1.229825, 1.769032, 4.599342], [1.264503, 1.769032, 12.835003], [1.299181, 1.769032, 21.070664], [4.064228, 1.192404, 3.636244], [4.098906, 1.192404, 11.871905], [4.133584, 1.192404, 20.107566], [1.79445, 4.631596, 4.599417], [1.829128, 4.631596, 12.835078], [1.863806, 4.631596, 21.070739], [4.628853, 4.054968, 3.636319], [4.663531, 4.054968, 11.87198], [4.698209, 4.054968, 20.107641], [5.21105, 5.592663, 6.221616], [5.245728, 5.592663, 14.457277], [3.576967, 2.680663, 6.131875], [3.611645, 2.680663, 14.367536], [3.646323, 2.680663, 22.603197], [0.0, 0.0, -0.0], [0.034678, 0.0, 8.235661], [0.069356, 0.0, 16.471322], [2.946678, 2.912, 8.235661], [2.981356, 2.912, 16.471322], [0.017339, 0.0, 4.117831], [0.052017, 0.0, 12.353492], [0.086695, 0.0, 20.589153], [2.929339, 2.912, 4.117831], [2.964017, 2.912, 12.353492], [2.998695, 2.912, 20.589153], [2.986774, 5.573177, 2.065491], [3.021452, 5.573177, 10.301152], [3.05613, 5.573177, 18.536813], [5.766565, 2.661177, 2.05234], [5.801243, 2.661177, 10.288001], [5.835921, 2.661177, 18.523662], [2.871904, 0.250823, 6.17017], [2.906582, 0.250823, 14.405831], [0.092113, 3.162823, 6.183322], [0.126791, 3.162823, 14.418983], [0.161469, 3.162823, 22.654644], [1.295798, 1.722099, 24.229762], [1.295798, 1.722099, 32.228246], [1.295798, 1.722099, 40.22673], [4.207798, 1.189901, 25.065616], [4.207798, 1.189901, 33.0641], [4.207798, 1.189901, 41.062584], [4.112433, 1.189901, 0.417927], [1.806932, 4.634099, 24.229762], [1.806931, 4.634099, 32.228246], [1.806932, 4.634099, 40.22673], [4.718932, 4.101901, 25.065616], [4.718932, 4.101901, 33.0641], [4.718932, 4.101901, 41.062584], [4.623567, 4.101901, 0.417927], [0.68293, 0.198263, 26.64731], [0.68293, 0.198263, 34.645794], [0.68293, 0.198263, 42.644278], [2.419798, 3.110263, 26.64731], [2.419798, 3.110263, 34.645794], [2.419798, 3.110263, 42.644278], [1.295798, 1.722099, 29.064858], [1.295798, 1.722099, 37.063342], [1.295798, 1.722099, 45.061826], [4.207798, 1.189901, 28.229004], [4.207798, 1.189901, 36.227488], [4.207798, 1.189901, 44.225972], [1.806932, 4.634099, 29.064858], [1.806932, 4.634099, 37.063342], [1.806931, 4.634099, 45.061826], [4.718932, 4.101901, 28.229004], [4.718932, 4.101901, 36.227488], [4.718932, 4.101901, 44.225972], [5.331799, 5.625737, 22.648068], [5.331799, 5.625737, 30.646552], [5.331799, 5.625737, 38.645036], [5.331798, 5.625737, 46.64352], [3.594931, 2.713737, 30.646552], [3.594931, 2.713737, 38.645036], [3.59493, 2.713737, 46.64352], [0.095364, 0.0, 24.647689], [0.095364, 0.0, 32.646173], [0.095364, 0.0, 40.644657], [3.007364, 2.912, 24.647689], [3.007364, 2.912, 32.646173], [3.007364, 2.912, 40.644657], [2.912, 2.912, -0.0], [0.095364, 0.0, 28.646931], [0.095364, 0.0, 36.645415], [0.095364, 0.0, 44.643899], [3.007364, 2.912, 28.646931], [3.007364, 2.912, 36.645415], [3.007364, 2.912, 44.643899], [3.055611, 5.579753, 26.64731], [3.055611, 5.579753, 34.645794], [3.055611, 5.579753, 42.644278], [5.871118, 2.667753, 26.64731], [5.871118, 2.667753, 34.645794], [5.871118, 2.667753, 42.644278], [2.959117, 0.244247, 22.648068], [2.959118, 0.244247, 30.646552], [2.959118, 0.244247, 38.645036], [2.959118, 0.244247, 46.64352], [0.143611, 3.156247, 30.646552], [0.143611, 3.156247, 38.645036], [0.143611, 3.156247, 46.64352]]}, "structure_after_relaxing_A": {"symbols": ["O", "O", "O", "O", "O", "O", "O", "O", "O", "O", "O", "O", "O", "O", "O", "O", "O", "O", "O", "O", "O", "O", "O", "O", "O", "O", "O", "O", "O", "O", "O", "O", "O", "Sc", "Sc", "Sc", "Lu", "Lu", "Lu", "Lu", "Lu", "Sc", "Sc", "Sc", "La", "La", "La", "La", "La", "La", "La", "La", "La", "La", "La", "O", "O", "O", "O", "O", "O", "O", "O", "O", "O", "O", "O", "O", "O", "O", "O", "O", "O", "O", "O", "O", "O", "O", "O", "O", "O", "O", "O", "O", "O", "O", "O", "O", "O", "O", "O", "O", "O", "O", "Sc", "Sc", "Sc", "Sc", "Sc", "Sc", "Sc", "Sc", "Sc", "Sc", "Sc", "Sc", "Sc", "La", "La", "La", "La", "La", "La", "La", "La", "La", "La", "La", "La", "La"], "cell": [[5.824, 0.0, 0.0], [0.0, 5.824, 0.0], [0.095364, 0.0, 48.643141]], "positions": [[1.297447, 1.728406, 48.244221], [1.169567, 1.719596, 7.754075], [1.205914, 1.720145, 15.987702], [4.159164, 1.142968, 8.717173], [4.196499, 1.146041, 16.957422], [1.804843, 4.632438, 48.248048], [1.734192, 4.681032, 7.754149], [1.768226, 4.680397, 15.988495], [4.723789, 4.104404, 8.717247], [4.758029, 4.107707, 16.956394], [0.622133, 0.219444, 2.017517], [0.682306, 0.231337, 10.249706], [0.722551, 0.235098, 18.479381], [2.308323, 3.123973, 2.060857], [2.316389, 3.143337, 10.339447], [2.352623, 3.145563, 18.577431], [1.222083, 1.773841, 4.583193], [1.264503, 1.769032, 12.835003], [1.292898, 1.777876, 21.068929], [4.051242, 1.18189, 3.62478], [4.098906, 1.192404, 11.871905], [4.131706, 1.192137, 20.122885], [1.795605, 4.631534, 4.574789], [1.829128, 4.631596, 12.835078], [1.876305, 4.643299, 21.06252], [4.632687, 4.046262, 3.619496], [4.663531, 4.054968, 11.87198], [4.70614, 4.048636, 20.116171], [5.208062, 5.590052, 6.218468], [5.245728, 5.592663, 14.457277], [3.573983, 2.678513, 6.12236], [3.611645, 2.680663, 14.367536], [3.614982, 2.700304, 22.624941], [0.009486, 0.006075, 0.026743], [0.034678, 0.0, 8.235661], [0.070651, 0.001477, 16.469854], [2.946678, 2.912, 8.235661], [2.981728, 2.913328, 16.472327], [0.005671, 0.001375, 4.114113], [0.052017, 0.0, 12.353492], [0.097147, -0.001831, 20.577595], [2.932267, 2.906632, 4.097928], [2.964017, 2.912, 12.353492], [2.993533, 2.917512, 20.59463], [2.974888, 5.568472, 2.033174], [3.021452, 5.573177, 10.301152], [3.060156, 5.574628, 18.542334], [5.770529, 2.674121, 2.024151], [5.801243, 2.661177, 10.288001], [5.836204, 2.662652, 18.525533], [2.866774, 0.249397, 6.158385], [2.906582, 0.250823, 14.405831], [0.091769, 3.160519, 6.175686], [0.126791, 3.162823, 14.418983], [0.151266, 3.149611, 22.659953], [1.302948, 1.713058, 24.225669], [1.295798, 1.722099, 32.228246], [1.295703, 1.723504, 40.231731], [4.213994, 1.19354, 25.071826], [4.207798, 1.189901, 33.0641], [4.20776, 1.190352, 41.071277], [4.119066, 1.198594, 0.452213], [1.803639, 4.626586, 24.229295], [1.806931, 4.634099, 32.228246], [1.807689, 4.63515, 40.231635], [4.716959, 4.098723, 25.07732], [4.718932, 4.101901, 33.0641], [4.720067, 4.102331, 41.070555], [4.618445, 4.112752, 0.456143], [0.68353, 0.19507, 26.649634], [0.68293, 0.198263, 34.645794], [0.682723, 0.200091, 42.656084], [2.422863, 3.106209, 26.64357], [2.419798, 3.110263, 34.645794], [2.422527, 3.112516, 42.657197], [1.294156, 1.721911, 29.063252], [1.295798, 1.722099, 37.063342], [1.296036, 1.726569, 45.078743], [4.206239, 1.185105, 28.232338], [4.207798, 1.189901, 36.227488], [4.209139, 1.192718, 44.244683], [1.808475, 4.633018, 29.062517], [1.806932, 4.634099, 37.063342], [1.811386, 4.639742, 45.079148], [4.720603, 4.097717, 28.233226], [4.718932, 4.101901, 36.227488], [4.721477, 4.104, 44.243287], [5.30194, 5.6046, 22.667494], [5.332417, 5.624482, 30.647407], [5.331799, 5.625737, 38.645036], [5.334781, 5.628706, 46.666153], [3.594184, 2.71187, 30.646592], [3.594931, 2.713737, 38.645036], [3.593021, 2.716925, 46.671941], [0.090181, -0.006528, 24.652801], [0.095364, 0.0, 32.646173], [0.096025, 0.00091, 40.65101], [3.015961, 2.912441, 24.639038], [3.007364, 2.912, 32.646173], [3.007457, 2.913014, 40.651305], [2.905953, 2.9113, 0.040422], [0.095088, -0.002842, 28.647989], [0.095364, 0.0, 36.645415], [0.0981, 0.002587, 44.66132], [3.007476, 2.909573, 28.645479], [3.007364, 2.912, 36.645415], [3.009503, 2.91426, 44.66381], [3.054528, 5.576657, 26.648697], [3.055611, 5.579753, 34.645794], [3.057464, 5.581461, 42.657351], [5.87335, 2.664062, 26.651834], [5.871118, 2.667753, 34.645794], [5.871344, 2.669826, 42.656324], [2.952039, 0.256089, 22.651917], [2.959741, 0.243544, 30.646161], [2.959118, 0.244247, 38.645036], [2.963027, 0.245726, 46.666132], [0.142826, 3.155056, 30.646746], [0.143611, 3.156247, 38.645036], [0.145327, 3.1582, 46.664186]]}}, "run_times": ["r²SCAN relaxation of a strained layer in the DFT code, 4 runs (20 atoms): 38 to 67 s each on 16 vCPUs (AMD EPYC, Intel Xeon).", "r²SCAN bands and permittivity of a strained layer in the DFT code, 2 runs (20 atoms): 110 to 131 s each on 16 vCPUs (AMD EPYC, Intel Xeon).", "r²SCAN, HSE06, dielectric-dependent hybrid and spin–orbit levels of a strained layer in the DFT code, 2 runs (20 atoms): 325 to 328 s each on 16 vCPUs (Intel Xeon).", "r²SCAN relaxation of the superlattice (120 atoms): 301 s on 16 vCPUs (Intel Xeon).", "r²SCAN levels of a strained layer in the DFT code, without and with spin–orbit coupling (20 atoms): 17 s on 32 vCPUs (Intel Xeon).", "dielectric-dependent hybrid levels of a strained layer in the DFT code, without and with spin–orbit coupling (20 atoms): 62 s on 32 vCPUs (Intel Xeon)."]}